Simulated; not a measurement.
{"material": "amorphous SiO₂/largely crystalline HfO₂ with an oxide layer of 75% Ti and 25% Ge", "family": "dipole layers between amorphous silica and largely crystalline hafnia", "design": {"dopant": "Ti", "codopant": "Ge", "share": 25}, "added_cations_1e14_per_cm2": {"Ge": 1.81, "Ti": 5.44}, "method": "Learned potentials made this structure. NEP89 quenched the two films, and PET-MAD relaxed them, and then, with every mass set to 25 u, melted the middle of the stack at 5000 K, held it at 3200 K for 4.5 ps, cooled it to 1400 K in 9 ps and then to 100 K, and relaxed it. r²SCAN at 500 eV (PAW, Γ point, dipole correction) then relaxed it for up to 12 steps, towards 0.12 eV/Å. Atoms tagged 0 stayed where the potentials put them, and those tagged 2 moved as one body. The undoped stacks' and crystalline oxides' values were calculated beforehand in the DFT code, with the same PAW files. A threshold shift is the vacuum step of a blank, which is the same stack with a layer of HfO₂, less this stack's.", "check_against_measurements": "This method missed its check: for six elements, differences between mean shifts were 0.32 V off, where 0.25 was allowed and predicting no change gives 0.44. That supports a large change's direction, and not its size. The other quantities are unchecked. No measured shift was compared for Ge. Measured with Ti alone, in other stacks: about +0.25 V for 1 nm of its oxide (Maeng et al., Applied Physics Letters 96, 082905, 2010).", "limits": "There is no silicon channel, gate metal or fixed charge, and the layer was put at the interface by hand. The potentials have no explicit long-range electrostatics. PET-MAD's energies favour large dipoles more than r²SCAN's do, so it probably exaggerates differences between layers. The slab's free faces can set its gap. The melt's height is fixed by an assumed volume for each oxide, which the added thickness mostly repeats.", "note": "This is one small glass. Its step scatters from glass to glass by 0.6 to 1.2 V, depending on the layer, so only the mean of many is a prediction. A state's shares are as the DFT code divides it among the atoms, and another division would give other shares.", "zero_of_the_shifts": "The blank only adds HfO₂ to HfO₂, which should shift nothing, yet its vacuum step lies 0.26 ± 0.05 V from that of the stack with no layer, for an unknown cause. So the zero of these shifts is unsure by about that much, and those from the blank were mostly more negative than the measured ones. This layer's mean shift is negative from the blank and positive from the stack with no layer, so the calculation doesn't show which way it moves a threshold.", "threshold_shift_of_all_cells_V": {"mean": -0.078, "standard_error": 0.054, "cells": 124, "mean_from_the_stack_with_no_layer": 0.187}, "r2SCAN": {"vacuum_step_hafnia_less_silica_eV": -1.817, "slab_gap_eV": 2.149, "highest_filled_state_shares": {"O": 0.94, "Si": 0.05, "Hf": 0.0, "Ge": 0.0, "Ti": 0.0}, "lowest_empty_state_shares": {"O": 0.22, "Si": 0.0, "Hf": 0.05, "Ge": 0.0, "Ti": 0.73}, "threshold_shift_V": 0.551, "largest_force_left_eV_per_angstrom": 0.113, "dopants": {"Ge": {"effective_coordination_number": 3.97, "oxygen_bond_angstrom": 1.757, "share_of_its_oxygens_on_Si": 0.12, "share_of_its_oxygens_on_Hf": 0.5}, "Ti": {"effective_coordination_number": 4.4, "oxygen_bond_angstrom": 1.868, "share_of_its_oxygens_on_Si": 0.33, "share_of_its_oxygens_on_Hf": 0.52}}, "Si_O_Si_bridges": 42, "oxygens_on_one_Si": 13, "O_O_bonds": 0}, "structure_from_the_learned_potentials": {"cell_angstrom": [10.5, 10.5, 29.0], "elements": "O O Si O O O O O O Si Si O Si Si Si O O O Si O O O Si O O O Si Si O O Si O O O Si O Si O O Si O O O O O Si O Si O Si Si O O Si Si Si O O O O O Si O O O O Si Si O O O O Hf O O Hf Hf O O Hf O O O Hf O O O O O O O O O Hf O O O Hf Hf O O Hf O Hf O O Hf O Hf O Hf O O O Hf O Hf Hf O O O O O Hf Hf O Hf Hf Hf Hf O O O O O O Hf O O O O Hf O O O O Ge O O O O Ge O O Ti O Ti Ti Ti O Ti O O O Ti O O O", "tags": "011110111000001011111011111000010110111000100010011000110110111011010101211221211111222112112222112221111222212121111222221121121111112211222222111111111111111111111111", "positions_angstrom": [[4.499, 5.243, 8.171], [2.044, 2.769, 9.872], [4.939, 2.996, 11.934], [6.434, 5.591, 14.871], [2.699, 7.769, 11.414], [5.368, 9.921, 8.001], [4.903, 3.933, 13.286], [9.567, 0.461, 9.755], [8.664, 6.729, 11.163], [0.792, 3.009, 8.822], [7.914, 2.068, 6.548], [8.447, 5.785, 8.681], [2.76, 0.124, 5.807], [0.438, 2.083, 6.037], [7.814, 6.943, 9.744], [2.792, 8.955, 5.394], [0.816, 5.96, 11.359], [9.039, 8.216, 9.193], [9.924, 6.447, 12.121], [6.677, 8.243, 9.826], [0.593, 9.146, 10.632], [0.823, 3.657, 5.652], [2.192, 9.177, 10.881], [6.342, 0.554, 9.981], [2.946, 5.042, 15.84], [8.568, 1.917, 11.905], [1.973, 2.396, 11.449], [3.788, 9.513, 8.195], [1.086, 4.467, 8.103], [6.609, 2.054, 5.542], [2.963, 7.455, 6.225], [6.335, 5.916, 10.026], [4.731, 3.863, 5.917], [5.943, 1.759, 12.413], [4.93, 5.203, 9.791], [4.02, 1.155, 5.389], [2.423, 6.211, 11.62], [10.383, 7.728, 13.092], [5.55, 9.552, 11.841], [8.201, 5.135, 7.224], [9.337, 1.757, 5.794], [6.716, 5.608, 6.655], [0.663, 1.448, 11.61], [8.079, 3.522, 7.252], [2.84, 0.066, 7.426], [6.01, 0.874, 8.417], [5.187, 3.673, 10.517], [5.057, 2.26, 6.075], [9.622, 5.495, 6.454], [9.745, 1.684, 10.791], [7.483, 1.84, 13.106], [3.342, 8.028, 7.702], [1.396, 0.926, 5.347], [5.08, 5.308, 6.642], [5.027, 8.871, 15.077], [6.05, 4.083, 14.492], [7.493, 1.018, 7.738], [2.641, 10.152, 12.112], [2.713, 5.879, 13.203], [1.676, 6.366, 6.241], [3.521, 5.529, 10.617], [6.746, 9.579, 10.7], [9.983, 2.967, 9.809], [4.261, 6.503, 5.844], [3.224, 9.653, 9.715], [9.323, 5.225, 13.04], [0.707, 5.04, 6.591], [9.508, 9.372, 10.181], [0.707, 1.94, 7.619], [3.599, 1.976, 11.835], [5.08, 1.998, 7.688], [8.27, 9.596, 11.32], [9.13, 4.71, 22.114], [5.615, 2.148, 19.433], [9.491, 9.43, 15.207], [3.878, 2.123, 23.22], [7.378, 2.124, 23.222], [6.482, 8.55, 14.458], [5.627, 6.072, 23.595], [7.273, 6.154, 16.586], [2.062, 10.145, 20.019], [5.695, 10.18, 19.892], [9.007, 4.785, 20.004], [7.581, 9.76, 15.625], [0.374, 8.846, 21.838], [9.131, 3.268, 23.644], [3.878, 8.845, 21.835], [8.706, 4.591, 16.124], [1.355, 7.788, 15.671], [3.882, 6.124, 21.636], [0.591, 4.871, 14.804], [0.431, 7.716, 19.261], [7.372, 8.844, 21.837], [9.122, 9.958, 22.121], [7.376, 6.126, 21.636], [9.123, 0.824, 23.594], [2.162, 5.15, 19.988], [2.108, 8.755, 18.519], [5.626, 9.962, 22.124], [7.382, 3.595, 21.828], [2.127, 3.265, 23.637], [0.395, 0.897, 19.283], [0.554, 1.836, 17.177], [2.297, 3.307, 17.444], [8.968, 6.415, 18.303], [0.378, 6.126, 21.635], [5.63, 4.712, 22.113], [5.626, 0.827, 23.6], [0.375, 7.369, 23.224], [8.079, 7.968, 16.642], [3.876, 7.37, 23.224], [3.674, 9.958, 18.054], [9.122, 8.514, 23.649], [5.709, 5.259, 20.079], [0.293, 5.771, 19.469], [9.141, 10.092, 19.952], [5.549, 8.766, 18.405], [0.376, 2.122, 23.218], [2.126, 6.07, 23.591], [3.88, 3.594, 21.826], [2.126, 0.823, 23.591], [0.374, 0.875, 21.635], [3.988, 7.944, 19.441], [7.438, 1.004, 19.357], [7.372, 7.369, 23.225], [2.106, 2.129, 19.223], [8.886, 3.675, 18.03], [2.126, 9.957, 22.119], [9.089, 8.556, 18.435], [3.944, 5.951, 19.387], [7.393, 2.28, 17.691], [9.964, 2.376, 14.589], [3.992, 1.98, 17.506], [2.176, 2.713, 15.413], [3.884, 0.875, 21.637], [2.126, 8.513, 23.647], [3.864, 0.993, 19.38], [5.723, 6.784, 17.794], [7.373, 0.875, 21.638], [0.378, 3.595, 21.824], [5.623, 8.516, 23.653], [2.13, 4.709, 22.113], [9.126, 6.072, 23.593], [5.629, 3.27, 23.639], [5.621, 3.336, 15.848], [1.808, 3.503, 12.588], [0.79, 1.56, 15.412], [0.478, 4.334, 18.019], [4.05, 4.332, 18.119], [7.419, 3.342, 13.835], [7.665, 10.109, 17.846], [2.722, 6.752, 16.029], [9.262, 2.118, 19.361], [7.324, 7.905, 19.445], [2.162, 4.402, 14.161], [4.297, 10.068, 14.251], [0.443, 8.86, 14.458], [5.477, 3.078, 17.7], [7.363, 6.055, 19.616], [7.105, 4.704, 18.124], [9.454, 4.156, 14.478], [1.249, 0.066, 14.662], [0.393, 9.814, 17.978], [2.575, 6.825, 17.79], [4.328, 0.117, 12.547], [5.588, 9.528, 16.484], [4.092, 7.611, 15.386], [7.525, 0.727, 14.237]]}, "structure_after_r2SCAN": {"cell_angstrom": [10.5, 10.5, 29.0], "elements": "O O Si O O O O O O Si Si O Si Si Si O O O Si O O O Si O O O Si Si O O Si O O O Si O Si O O Si O O O O O Si O Si O Si Si O O Si Si Si O O O O O Si O O O O Si Si O O O O Hf O O Hf Hf O O Hf O O O Hf O O O O O O O O O Hf O O O Hf Hf O O Hf O Hf O O Hf O Hf O Hf O O O Hf O Hf Hf O O O O O Hf Hf O Hf Hf Hf Hf O O O O O O Hf O O O O Hf O O O O Ge O O O O Ge O O Ti O Ti Ti Ti O Ti O O O Ti O O O", "tags": "011110111000001011111011111000010110111000100010011000110110111011010101211221211111222112112222112221111222212121111222221121121111112211222222111111111111111111111111", "positions_angstrom": [[4.499, 5.243, 8.171], [2.092, 2.737, 9.79], [4.999, 2.858, 11.78], [6.546, 5.56, 14.58], [2.752, 7.602, 10.993], [5.368, 9.921, 8.001], [4.958, 3.85, 13.09], [9.624, 0.406, 9.658], [8.713, 6.767, 11.119], [0.792, 3.009, 8.822], [7.914, 2.068, 6.548], [8.447, 5.785, 8.681], [2.76, 0.124, 5.807], [0.438, 2.083, 6.037], [7.825, 6.927, 9.714], [2.792, 8.955, 5.394], [0.853, 5.849, 11.165], [9.035, 8.191, 9.108], [10.018, 6.392, 11.977], [6.687, 8.203, 9.733], [0.589, 9.068, 10.578], [0.823, 3.657, 5.652], [2.191, 9.066, 10.782], [6.352, 0.523, 9.97], [3.194, 5.003, 15.549], [8.635, 1.818, 11.796], [2.036, 2.323, 11.342], [3.788, 9.513, 8.195], [1.086, 4.467, 8.103], [6.609, 2.054, 5.542], [2.963, 7.455, 6.225], [6.355, 5.866, 10.047], [4.731, 3.863, 5.917], [5.993, 1.645, 12.316], [4.992, 5.099, 9.756], [4.02, 1.155, 5.389], [2.453, 6.104, 11.439], [10.578, 7.616, 12.967], [5.541, 9.43, 11.741], [8.201, 5.135, 7.224], [9.337, 1.757, 5.794], [6.716, 5.608, 6.655], [0.752, 1.345, 11.508], [8.079, 3.522, 7.252], [2.84, 0.066, 7.426], [6.01, 0.874, 8.417], [5.292, 3.521, 10.365], [5.057, 2.26, 6.075], [9.622, 5.495, 6.454], [9.814, 1.602, 10.715], [7.538, 1.77, 12.967], [3.342, 8.028, 7.702], [1.396, 0.926, 5.347], [5.08, 5.308, 6.642], [5.234, 8.821, 14.814], [6.147, 4.046, 14.242], [7.493, 1.018, 7.738], [2.625, 9.842, 12.16], [2.702, 5.912, 13.051], [1.676, 6.366, 6.241], [3.588, 5.29, 10.618], [6.756, 9.526, 10.627], [10.01, 2.944, 9.816], [4.261, 6.503, 5.844], [3.227, 9.735, 9.716], [9.433, 5.135, 12.842], [0.707, 5.04, 6.591], [9.52, 9.33, 10.097], [0.707, 1.94, 7.619], [3.641, 1.835, 11.7], [5.08, 1.998, 7.688], [8.282, 9.558, 11.236], [9.342, 4.597, 21.793], [5.798, 2.01, 19.156], [9.737, 9.378, 14.968], [4.091, 2.01, 22.898], [7.591, 2.011, 22.9], [6.664, 8.534, 14.143], [5.84, 5.96, 23.273], [7.405, 6.039, 16.298], [2.253, 10.022, 19.664], [5.896, 10.052, 19.576], [9.232, 4.661, 19.694], [7.801, 9.647, 15.373], [0.587, 8.734, 21.517], [9.343, 3.155, 23.322], [4.09, 8.733, 21.514], [8.827, 4.497, 15.88], [1.639, 7.889, 15.58], [4.095, 6.011, 21.315], [0.697, 4.833, 14.694], [0.671, 7.631, 18.939], [7.585, 8.732, 21.515], [9.335, 9.846, 21.8], [7.589, 6.013, 21.315], [9.336, 0.711, 23.273], [2.372, 5.016, 19.662], [2.261, 8.66, 18.085], [5.838, 9.849, 21.803], [7.595, 3.483, 21.507], [2.34, 3.152, 23.316], [0.562, 0.778, 18.993], [0.558, 1.778, 16.97], [2.49, 3.247, 17.263], [9.2, 6.348, 18.073], [0.591, 6.014, 21.313], [5.843, 4.599, 21.792], [5.839, 0.714, 23.279], [0.587, 7.256, 22.903], [8.291, 7.812, 16.316], [4.089, 7.257, 22.903], [3.867, 9.833, 17.708], [9.335, 8.401, 23.327], [5.918, 5.156, 19.768], [0.504, 5.692, 19.165], [9.339, 9.954, 19.649], [5.697, 8.606, 18.13], [0.589, 2.01, 22.897], [2.338, 5.957, 23.269], [4.093, 3.481, 21.505], [2.339, 0.711, 23.27], [0.587, 0.762, 21.314], [4.15, 7.845, 19.158], [7.63, 0.88, 19.051], [7.585, 7.257, 22.904], [2.283, 2.007, 18.937], [9.106, 3.54, 17.758], [2.338, 9.844, 21.798], [9.3, 8.452, 18.113], [4.156, 5.86, 19.082], [7.568, 2.186, 17.424], [10.12, 2.305, 14.341], [4.178, 1.869, 17.236], [2.29, 2.678, 15.266], [4.096, 0.762, 21.316], [2.338, 8.4, 23.326], [4.044, 0.841, 19.06], [5.822, 6.653, 17.461], [7.586, 0.763, 21.316], [0.591, 3.482, 21.503], [5.836, 8.404, 23.332], [2.342, 4.596, 21.792], [9.339, 5.959, 23.271], [5.841, 3.157, 23.318], [5.778, 3.314, 15.62], [1.896, 3.445, 12.463], [0.913, 1.523, 15.23], [0.66, 4.253, 17.727], [4.236, 4.212, 17.847], [7.502, 3.296, 13.61], [7.944, 10.028, 17.515], [2.954, 6.71, 15.736], [9.423, 1.999, 19.129], [7.484, 7.778, 19.1], [2.26, 4.383, 14.004], [4.447, 10.084, 14.146], [0.7, 8.848, 14.232], [5.668, 2.956, 17.445], [7.6, 5.934, 19.328], [7.334, 4.62, 17.865], [9.596, 4.073, 14.263], [1.461, 0.066, 14.488], [0.545, 9.729, 17.646], [2.798, 6.696, 17.498], [4.311, -0.009, 12.422], [5.829, 9.381, 16.242], [4.296, 7.547, 15.033], [7.661, 0.701, 14.125]]}, "run_times": ["melt and quench of 2 cells with the learned potential PET-MAD, 64 runs (168 atoms): 2,078 to 5,121 s each on 4 vCPUs (AMD EPYC, Intel Xeon).", "r²SCAN relaxation, 128 runs (168 atoms): 101 to 669 s each on 16 vCPUs (AMD EPYC, Intel Xeon).", "HSE06 single point, 4 runs (168 atoms): 376 to 597 s each on 16 vCPUs (AMD EPYC)."]}